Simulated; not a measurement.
{"formula": "BaUTe4", "space_group": "C2/m", "property": "a calculation that gave no result", "of": {"calculation": "small strains"}, "method": {"name": "small strains, for the crystal as relaxed in r²SCAN+rVV10", "program": "The DFT code for the ground state"}, "notes": ["The remaining notes are on the crystal's structure and ground state.", "A partly filled 5f shell has several states in r²SCAN, and a calculation can end in one that is up to 0.1 eV per atom above the lowest, with another gap and another ranking of the magnetic orders. In our tests, r²SCAN's volumes for metals with moments on uranium ran from 4% too small to 7% too large.", "DFT can miss strong correlation in the 5f bands of uranium, so the real states at the Fermi level may be quite different.", "r²SCAN+rVV10 can give a metal moments that are too large, or that the real one lacks, and can choose the wrong order."], "caution": "The crystal's structure or ground state is in some doubt; see the notes after the results.", "structure": {"cell": {"a": 16.161, "b": 6.309, "c": 10.456, "beta": 128.88}, "sites": [["Ba", "4i", 0.1014, 0, 0.3057], ["U", "4i", 0.3604, 0, 0.2242], ["Te", "4i", 0.0988, 0, 0.6534], ["Te", "4i", 0.3882, 0, 0.552], ["Te", "8j", 0.1422, 0.2493, 0.0426]], "relaxed_in": "r²SCAN+rVV10", "starting_structure": "a calculated one from the Materials Project"}, "ground_state": {"method": "r²SCAN+rVV10", "program": "dft", "energy_above_hull_meV_per_atom": 0, "magnetic_order": "ferromagnetic", "kind_of_order_is_decided_in_this_method": false}, "notes_on_the_results": {"notes": ["A strained cell's electrons did not reach self-consistency.", "The remaining notes are on the crystal's structure and ground state.", "The ground state's moments on uranium are the spins alone, without the orbital moments that spin–orbit coupling brings. The real moments on uranium, and their order, may be quite different, and in many such metals they vanish.", "The magnetic order is undecided, since the lowest states are too close to rank with confidence.", "Spin–orbit coupling takes the ground state's density of states at the Fermi level from 0.44 to 0.23 per eV per atom."]}, "run_times": {"this_calculation": ["r²SCAN+rVV10 relaxation in a fixed cell for the elastic constants, with its SCF unconverged, 10 runs (12 atoms, 8×8×8 k-mesh, spin-polarised): 10 to 36 min each on 16 vCPUs (AMD EPYC), summing to 2.9 h.", "r²SCAN+rVV10 relaxation in a fixed cell for the elastic constants, 9 runs (12 atoms, 8×8×8 k-mesh, spin-polarised): from 30 min (5 steps) to 87 min (6 steps) on 16 vCPUs (AMD EPYC), summing to 7.2 h.", "r²SCAN+rVV10 single point for the elastic constants, with its SCF unconverged, 2 runs (12 atoms, 8×8×8 k-mesh, spin-polarised): 10 to 16 min each on 16 vCPUs (AMD EPYC).", "Together these used 168 vCPU-hours."]}}